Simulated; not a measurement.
{"formula": "CoO", "space_group": "R-3m", "property": "the elastic constants, and the bulk, shear and Young's moduli", "method": {"name": "small strains, starting from the crystal as relaxed in r²SCAN+U (U = 2.3 eV on Co)", "program": "our DFT code", "run_in": "r²SCAN+U", "as_run": ["Our DFT code strained the relaxed crystal, in r²SCAN+U."], "in_general": "The cell is strained slightly along each independent direction, its atoms are relaxed, and the elastic constants are read from the stresses, in the ground state's own method and magnetic order. The moduli are Hill's means for a dense polycrystal at 0 K. They say how a perfect crystal gives at first, and nothing of when it yields or breaks. Our DFT code, VASP or ABINIT gives the forces and stresses, and our own scripts fit the constants to them. Outside our DFT code they also relax the atoms, and they correct VASP's stress for its cutoff."}, "notes": ["Our DFT code strained the relaxed crystal, in r²SCAN+U."], "values": {"bulk_modulus_in_GPa": 194, "shear_modulus_in_GPa": 80, "Young's_modulus_in_GPa": 210}, "structure": {"cell": {"a": 3.025, "c": 7.321}, "sites": [["Co", "3a", 0, 0, 0], ["O", "3b", 0, 0, 0.5]], "relaxed_in": "r²SCAN+U (U = 2.3 eV on Co)", "starting_structure": "a measured one from the Crystallography Open Database"}, "notes_on_the_results": {"notes": ["Elastic constants in GPa (atoms relaxed under strains of about 1%, x along a and y in the plane of a and b): C₁₁ = 292, C₁₂ = 146, C₁₃ = 141, C₃₃ = 301, C₄₄ = 87.3, C₁₄ = 2.1.", "A polycrystal, by Hill's mean: bulk modulus 194 GPa, shear modulus 79.7 GPa, Young's modulus 210 GPa, Poisson's ratio 0.32."]}, "run_times": {"this_calculation": ["Our DFT code, r²SCAN+U relaxation in a fixed cell for the elastic constants, 2 runs (4 atoms, 500 k-points, spin-polarised, 1 step): 7 to 10 s each on 16 vCPUs (Intel Xeon).", "Our DFT code, r²SCAN+U relaxation in a fixed cell for the elastic constants, 3 runs (4 atoms, 500 k-points, spin-polarised, 1 step): 27 to 83 s each on 4 vCPUs (Intel Xeon), summing to 3.1 min.", "Together these used 17 vCPU-minutes."]}}